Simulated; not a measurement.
{"formula": "Ca3Au4Al4", "space_group": "Immm", "property": "Mössbauer parameters", "of": {"nucleus": "197Au"}, "method": {"name": "r²SCAN", "program": "dft", "known_error": "Those of linear gold(I) were 11 to 38% too small, and those of square-planar gold(III) up to 1.9 mm/s off, most of all where the measured one is near zero."}, "notes": ["Spin–orbit coupling is left out, which can move the gradients at and beside Au. In our tests it moved some heavy elements' by next to nothing, and Bi's in Bi₂Se₃ by over half.", "The line was fitted to shifts from −1.47 to +2.45 mm/s, so one outside that range may be further off."], "structure": {"cell": {"a": 4.288, "b": 7.291, "c": 14.435}, "sites": [["Ca", "2a", 0, 0, 0], ["Ca", "4j", 0.5, 0, 0.3788], ["Au", "4h", 0, 0.2069, 0.5], ["Au", "4i", 0, 0, 0.2188], ["Al", "8l", 0, 0.3058, 0.3231]], "relaxed_in": "r²SCAN", "starting_structure": "a calculated one from the Alexandria database"}, "values": {"sites": {"Au1": {"isomer_shift_mm_per_s": null, "quadrupole_splitting_mm_per_s": -4.55, "Vzz_1e21_V_per_m2": -42.3, "asymmetry": 0.29, "Vzz_axis": "along c"}, "Au2": {"isomer_shift_mm_per_s": null, "quadrupole_splitting_mm_per_s": 2.25, "Vzz_1e21_V_per_m2": 19.7, "asymmetry": 0.69, "Vzz_axis": "along c"}}}, "ground_state": {"method": "r²SCAN", "program": "dft", "energy_above_hull_meV_per_atom": 0, "magnetic_order": "none"}, "notes_on_the_results": {"notes": ["The parameters are for atoms at rest. Velocities are for the γ ray of 77.3 keV. The splitting has the sign of eQVzz, for the ground level's tabulated quadrupole moment Q of +547 mb (Stone, IAEA, INDC(NDS)-0833, 2021). A site's number counts its element's sites in the structure's order.", "At Au1 the isomer shift comes out as +6.29 mm/s.", "At Au2 the isomer shift comes out as +5.06 mm/s.", "By Löwdin's projections in the DFT code, Au1's d orbitals hold 9.66 electrons, and dxy + dx²−y² − (dxz + dyz)/2 − dz² is +0.06, with z along the axis of Vzz; Au2's d orbitals hold 9.55 electrons, and dxy + dx²−y² − (dxz + dyz)/2 − dz² is −0.07, with z along the axis of Vzz. These counts move charge from anions to cations, so they compare only between sites with like neighbours, and to about 0.03 electron. A positive imbalance makes Vzz more positive, but uneven p orbitals, which aren't counted, often outweigh it.", "The isomer shift is against a source in Pt, from the density at the nucleus by a straight line that is fitted to the measured shifts of 12 sites. It misses those by nearly a fifth of their range, so the shift isn't given as a value."]}, "run_times": {"this_property": ["r²SCAN single point with electric field gradients (11 atoms, 960 k-points): 31 s on 4 vCPUs (AMD EPYC).", "r²SCAN single point with electric field gradients on a coarser k-mesh as a check (11 atoms, 432 k-points): 60 s on 4 vCPUs (Intel Xeon).", "r²SCAN single point (11 atoms, 432 k-points): 10 s on 16 vCPUs (AMD EPYC).", "Together these used 8.7 vCPU-minutes."]}}